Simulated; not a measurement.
{"formula": "Na2Li8U11W2O44", "space_group": "P-1", "property": "electric field gradients and quadrupole couplings", "method": {"name": "r²SCAN", "program": "dft", "known_error": "In our tests on 74 crystals, 83 quadrupole couplings of various elements lay typically 10% from the measured ones, and within 25% four times in five, though small ones can be far off."}, "notes": ["The gradients are for atoms at rest. Vzz is the tensor's principal value of largest size. A coupling is the size of eQVzz/h, for the isotope's tabulated quadrupole moment Q (Stone, IAEA, INDC(NDS)-0833, 2021). A site's number counts its element's sites in the structure's order. The gradients are calculated with harder PAW data than usual, which can change the gradients at elements other than U by about a tenth.", "Spin–orbit coupling is left out, which can move the gradients at and beside U and W. In our tests it moved some heavy elements' by next to nothing, and Bi's in Bi₂Se₃ by over half.", "The remaining notes are on the crystal's structure and ground state.", "Where empty 5f levels set the gap, that in r²SCAN can be far narrower than a hybrid functional's, and we haven't tested it against measurement.", "With spin–orbit coupling a gap in r²SCAN is usually too narrow, so it needn't be nearer the real one than the gap without."], "caution": "Some of these results are doubtful; see the notes after them.", "values": {"sites": {"Na": {"Vzz_1e21_V_per_m2": -0.83, "asymmetry": 0.34, "isotope": "23Na", "quadrupole_coupling_size_MHz": 2.08, "highest_NQR_line_MHz": 1.06}, "Li1": {"Vzz_1e21_V_per_m2": -0.117, "asymmetry": 0.1, "isotope": "7Li", "quadrupole_coupling_size_MHz": 0.113, "highest_NQR_line_MHz": 0.057}, "Li2": {"Vzz_1e21_V_per_m2": 0.089, "asymmetry": 0.82, "isotope": "7Li", "quadrupole_coupling_size_MHz": 0.086, "highest_NQR_line_MHz": 0.048}, "Li3": {"Vzz_1e21_V_per_m2": -0.063, "asymmetry": 0.63, "isotope": "7Li", "quadrupole_coupling_size_MHz": 0.061, "highest_NQR_line_MHz": 0.032}, "Li4": {"Vzz_1e21_V_per_m2": 0.101, "asymmetry": 0.57, "isotope": "7Li", "quadrupole_coupling_size_MHz": 0.097, "highest_NQR_line_MHz": 0.051}, "U1": {"Vzz_1e21_V_per_m2": -77.0, "asymmetry": 0.59, "Vzz_axis": "at 85° to its shortest bond (to O)"}, "U2": {"Vzz_1e21_V_per_m2": 71.1, "asymmetry": 0.42, "Vzz_axis": "towards a neighbouring O"}, "U3": {"Vzz_1e21_V_per_m2": 74.5, "asymmetry": 0.27, "Vzz_axis": "towards a neighbouring O"}, "U4": {"Vzz_1e21_V_per_m2": 75.9, "asymmetry": 0.46, "Vzz_axis": "towards a neighbouring O"}, "U5": {"Vzz_1e21_V_per_m2": 79.3, "asymmetry": 0.38, "Vzz_axis": "towards a neighbouring O"}, "U6": {"Vzz_1e21_V_per_m2": -89.6, "asymmetry": 0.47, "Vzz_axis": "along b"}, "W": {"Vzz_1e21_V_per_m2": 42.6, "asymmetry": 0.25}, "O1": {"Vzz_1e21_V_per_m2": -3.29, "asymmetry": 0.46, "isotope": "17O", "quadrupole_coupling_size_MHz": 2.04, "highest_NQR_line_MHz": 0.589}, "O2": {"Vzz_1e21_V_per_m2": -3.22, "asymmetry": 0.39, "isotope": "17O", "quadrupole_coupling_size_MHz": 1.99, "highest_NQR_line_MHz": 0.581}, "O3": {"Vzz_1e21_V_per_m2": -2.92, "asymmetry": 0.3, "isotope": "17O", "quadrupole_coupling_size_MHz": 1.81, "highest_NQR_line_MHz": 0.533}, "O4": {"Vzz_1e21_V_per_m2": 1.54, "asymmetry": 0.17, "isotope": "17O", "quadrupole_coupling_size_MHz": 0.953, "highest_NQR_line_MHz": 0.284}, "O5": {"Vzz_1e21_V_per_m2": -2.41, "asymmetry": 0.23, "isotope": "17O", "quadrupole_coupling_size_MHz": 1.49, "highest_NQR_line_MHz": 0.442}, "O6": {"Vzz_1e21_V_per_m2": 1.96, "asymmetry": 0.47, "isotope": "17O", "quadrupole_coupling_size_MHz": 1.22, "highest_NQR_line_MHz": 0.351}, "O7": {"Vzz_1e21_V_per_m2": 1.83, "asymmetry": 0.27, "isotope": "17O", "quadrupole_coupling_size_MHz": 1.13, "highest_NQR_line_MHz": 0.335}, "O8": {"Vzz_1e21_V_per_m2": 1.34, "asymmetry": 0.91, "isotope": "17O", "quadrupole_coupling_size_MHz": 0.83, "highest_NQR_line_MHz": 0.223}, "O9": {"Vzz_1e21_V_per_m2": 1.42, "asymmetry": 0.6, "isotope": "17O", "quadrupole_coupling_size_MHz": 0.882, "highest_NQR_line_MHz": 0.249}, "O10": {"Vzz_1e21_V_per_m2": -2.33, "asymmetry": 0.49, "isotope": "17O", "quadrupole_coupling_size_MHz": 1.44, "highest_NQR_line_MHz": 0.414}, "O11": {"Vzz_1e21_V_per_m2": -2.22, "asymmetry": 0.52, "isotope": "17O", "quadrupole_coupling_size_MHz": 1.37, "highest_NQR_line_MHz": 0.393}, "O12": {"Vzz_1e21_V_per_m2": 2.13, "asymmetry": 0.29, "isotope": "17O", "quadrupole_coupling_size_MHz": 1.32, "highest_NQR_line_MHz": 0.389}, "O13": {"Vzz_1e21_V_per_m2": 0.63, "asymmetry": 0.45, "isotope": "17O", "quadrupole_coupling_size_MHz": 0.389, "highest_NQR_line_MHz": 0.112}, "O14": {"Vzz_1e21_V_per_m2": 1.65, "asymmetry": 0.56, "isotope": "17O", "quadrupole_coupling_size_MHz": 1.02, "highest_NQR_line_MHz": 0.291}, "O15": {"Vzz_1e21_V_per_m2": 1.53, "asymmetry": 0.38, "isotope": "17O", "quadrupole_coupling_size_MHz": 0.949, "highest_NQR_line_MHz": 0.277}, "O16": {"Vzz_1e21_V_per_m2": 1.77, "asymmetry": 0.17, "isotope": "17O", "quadrupole_coupling_size_MHz": 1.09, "highest_NQR_line_MHz": 0.326}, "O17": {"Vzz_1e21_V_per_m2": 1.81, "asymmetry": 0.48, "isotope": "17O", "quadrupole_coupling_size_MHz": 1.12, "highest_NQR_line_MHz": 0.323}, "O18": {"Vzz_1e21_V_per_m2": -2.87, "asymmetry": 0.58, "isotope": "17O", "quadrupole_coupling_size_MHz": 1.78, "highest_NQR_line_MHz": 0.504}, "O19": {"Vzz_1e21_V_per_m2": -2.83, "asymmetry": 0.65, "isotope": "17O", "quadrupole_coupling_size_MHz": 1.75, "highest_NQR_line_MHz": 0.492}, "O20": {"Vzz_1e21_V_per_m2": -3.41, "asymmetry": 0.38, "isotope": "17O", "quadrupole_coupling_size_MHz": 2.11, "highest_NQR_line_MHz": 0.617}, "O21": {"Vzz_1e21_V_per_m2": 1.52, "asymmetry": 0.85, "isotope": "17O", "quadrupole_coupling_size_MHz": 0.939, "highest_NQR_line_MHz": 0.254}, "O22": {"Vzz_1e21_V_per_m2": -3.02, "asymmetry": 0.5, "isotope": "17O", "quadrupole_coupling_size_MHz": 1.87, "highest_NQR_line_MHz": 0.537}}}, "structure": {"cell": {"a": 6.942, "b": 11.235, "c": 12.112, "alpha": 99.46, "beta": 106.24, "gamma": 90.15}, "sites": [["Na", "2i", 0.4915, 0.1963, 0.0065], ["Li", "2i", 0.0141, 0.644, 0.9803], ["Li", "2i", 0.2292, 0.3796, 0.5155], ["Li", "2i", 0.2931, 0.7706, 0.489], ["Li", "2i", 0.318, 0.0694, 0.5008], ["U", "1a", 0, 0, 0], ["U", "2i", 0.1941, 0.6443, 0.7197], ["U", "2i", 0.2062, 0.2696, 0.7334], ["U", "2i", 0.2796, 0.8561, 0.2406], ["U", "2i", 0.2885, 0.2185, 0.2553], ["U", "2i", 0.3035, 0.5437, 0.2776], ["W", "2i", 0.2163, 0.9573, 0.7235], ["O", "2i", 0.0244, 0.8365, 0.7218], ["O", "2i", 0.0283, 0.0786, 0.7269], ["O", "2i", 0.1376, 0.7121, 0.309], ["O", "2i", 0.1383, 0.5066, 0.1262], ["O", "2i", 0.1487, 0.3887, 0.3278], ["O", "2i", 0.1477, 0.8083, 0.0802], ["O", "2i", 0.1611, 0.2222, 0.0973], ["O", "2i", 0.1639, 0.651, 0.5649], ["O", "2i", 0.195, 0.2146, 0.579], ["O", "2i", 0.1982, 0.4486, 0.6876], ["O", "2i", 0.2159, 0.0264, 0.1756], ["O", "2i", 0.212, 0.9932, 0.937], ["O", "2i", 0.2153, 0.935, 0.5779], ["O", "2i", 0.2239, 0.6559, 0.877], ["O", "2i", 0.2313, 0.3102, 0.889], ["O", "2i", 0.4002, 0.9178, 0.3976], ["O", "2i", 0.4091, 0.1939, 0.4058], ["O", "2i", 0.408, 0.8448, 0.7824], ["O", "2i", 0.4119, 0.0895, 0.7881], ["O", "2i", 0.4545, 0.6938, 0.228], ["O", "2i", 0.4664, 0.5908, 0.4265], ["O", "2i", 0.4719, 0.3788, 0.2521]], "relaxed_in": "r²SCAN", "starting_structure": "a calculated one from the Materials Project"}, "ground_state": {"method": "r²SCAN", "program": "dft", "energy_above_hull_meV_per_atom": 0, "magnetic_order": "none"}, "notes_on_the_results": {"notes": ["Where the asymmetry is near 1, Vzz's sign and axis say little.", "The remaining notes are on the crystal's structure and ground state.", "The ground state's band edges weren't searched for again with spin–orbit coupling, so its gap with that may be too wide."]}, "run_times": {"this_property": ["r²SCAN single point with electric field gradients (67 atoms, 54 k-points, 800 eV cutoff): 18 min on 16 vCPUs (AMD EPYC)."]}}